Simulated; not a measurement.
{"formula": "La3AgZn3", "space_group": "Imm2", "property": "optical response and colour of a metal", "method": {"name": "r²SCAN", "program": "dft", "known_error": "In our tests on 21 metals, its reflectance near 633 nm missed the measured one by 4 percentage points in the median, but by 19 to 28 in copper, TiN and AuAl₂, and in an earlier test by 38 in VN."}, "notes": ["The spectrum is that of independent particles, without local fields or spin–orbit coupling. The free electrons' damping isn't calculated, but taken as 0.1 eV. The transitions between bands are smeared by 0.1 eV, and their lifetimes, which would smooth peaks and dips, are left out.", "A reflectance is a flat surface's at normal incidence, and the colour is that of its mirror reflection in daylight. They and ε are means over polarisations. The film is free-standing and has that mean ε, and the sunlight is AM1.5G. The sphere is far smaller than the wavelength, and a value for a range is a mean over photon energy.", "r²SCAN misplaces the f levels of La, so the transitions from or to them are unreliable.", "The lowest plasmon is taken as the first energy at which ε₁ rises through zero with an ε₂ under 2, or under 5 if that zero is sharp. The strongest peak of energy loss can lie far higher. Over 8 eV ε₁ often grazes zero, so the plasmon can be many eV wide, and another zero could have counted. Its energy hasn't been tested against measurement."], "structure": {"cell": {"a": 3.767, "b": 4.611, "c": 20.488}, "sites": [["La", "2a", 0, 0, 0], ["La", "2a", 0, 0, 0.3828], ["La", "2b", 0, 0.5, 0.1891], ["Ag", "2b", 0, 0.5, 0.7554], ["Zn", "2a", 0, 0, 0.556], ["Zn", "2a", 0, 0, 0.8285], ["Zn", "2b", 0, 0.5, 0.6233]], "relaxed_in": "r²SCAN", "starting_structure": "a calculated one from the Alexandria database"}, "values": {"unscreened_plasma_energy_of_free_electrons_eV": 3.07, "least_unscreened_plasma_energy_over_polarisations_eV": 2.44, "polarisation_of_plasmon_and_onset": "along b", "lowest_plasmon_eV": 11.69, "interband_onset_eV": null, "reflectance_percent": {"450 nm": 61, "550 nm": 67, "633 nm": 67, "650 nm": 68}, "permittivity_at_633_nm": {"ε1": -11, "ε2": 16}, "interband_ε2": {"0.5 eV": 96, "0.75 eV": 65, "1 eV": 51, "1.25 eV": 36, "1.5 eV": 28, "2 eV": 16, "3 eV": 6.1, "5 eV": 5.9}, "plasmonic_quality_−ε1/ε2_at_633_nm": 0.7, "colour_CIELAB": {"L*": 85, "a*": -1, "b*": 5, "C*": 5}, "sunlight_absorbed_by_an_opaque_piece_percent": 33, "daylight_through_a_10_nm_film_percent": 30, "width_of_hyperbolic_range_eV": 0.0, "absorption_of_a_small_sphere_in_water_um2_per_um3": {"400 to 700 nm": 26, "700 to 1350 nm": 4.0}, "mean_interband_ε2_from_800_to_2500_nm": 51}, "ground_state": {"method": "r²SCAN", "program": "dft", "energy_above_hull_meV_per_atom": 34, "magnetic_order": "none"}, "notes_on_the_results": {"notes": ["The free electrons' plasma energy is 3.07 eV (3.3 along a, 3.4 along b and 2.4 along c). The plasmon is given for light polarised along b, where the crystal conducts best. That polarisation's ε₁ first rises through zero at 3.65 eV, but with an ε₂ of 4.5 that is too damped to count as a plasmon. With such a loss a zero counts only if its width is under a fifth of its energy, and this one's width is 1.94 eV. The lowest zero that is sharp, or has little loss, is the plasmon at 11.69 eV.", "Up to 8 eV, the mean ε₂ of the transitions between bands has a local peak of 6.6 at 4.4 eV. For light polarised along b, the ε₂ of the transitions between bands is already over 1 at 0.3 eV, the lowest energy that is looked at, so no onset is given. A clear window, in which it stays under 1 just above the plasmon, is looked for only where the plasmon lies under 5 eV.", "The absorption of a small sphere of it in water has no strong, clear peak between 0.5 and 5 eV, but rises to 78 μm² per μm³ by 5 eV. The sphere's plasmon needs ε₁ near −3.5 and a small ε₂.", "From 3.65 eV to 5.01 eV, ε₁ is negative for one polarisation and positive for another, and that is the widest of several such stretches. But to count as hyperbolic it has to be larger in size than ε₂ in both, and no such range is 0.05 eV wide. Within that stretch it comes nearest at 4.18 eV, where ε is −1.4 + 5.4i along a, 1.4 + 5.4i along b and 0.43 + 6.7i along c."]}, "run_times": {"this_property": ["r²SCAN single point with independent-particle optics (7 atoms, 400 k-points, 132 bands, k·p interpolation between the k-points): 4.7 min on 4 vCPUs (Intel Xeon)."]}}